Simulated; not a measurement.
{"formula": "Sr2MnTe2F2", "space_group": "P-4m2", "property": "surface energy and band edges", "of": {"face": "(1 1 0)", "terminations": ["F (out of MnF2), with Sr2Te2 at 1.50 Å beneath it as cut", "MnF (out of MnF2), with Sr2Te2 at 1.50 Å beneath it as cut"]}, "method": {"name": "r²SCAN on a slab", "program": "dft"}, "notes": ["The cut shares one plane's atoms unevenly between the two sides, and a face that ends in a whole plane can have very different values.", "The cut breaks 7.0 Sr–F (2.51 Å), 7.0 Sr–Te (3.47 Å) and 3.5 Mn–Te (2.72 Å) bonds per nm², for the two new faces together.", "The slab's two sides differ, so its energy and stress are their means, and any pair of numbers is in the order of the terminations.", "The slab is bare and stoichiometric. A learned potential (PET-OMat) chose its cut.", "The values leave out spin–orbit coupling.", "The remaining notes are on the crystal's structure and ground state.", "r²SCAN can choose the wrong magnetic order, or give one to a crystal that really has none."], "caution": "Some of these results are doubtful; see the notes after them.", "values": {"mean_surface_energy_J_per_m2": null, "ionisation_energy_eV": null, "electron_affinity_eV": null}, "structure": {"cell": {"a": 4.254, "c": 9.516}, "sites": [["Sr", "2g", 0, 0.5, 0.3603], ["Mn", "1a", 0, 0, 0], ["Te", "2g", 0, 0.5, 0.8216], ["F", "1c", 0.5, 0.5, 0.5], ["F", "1d", 0, 0, 0.5]], "relaxed_in": "r²SCAN", "starting_structure": "a calculated one from the Open Quantum Materials Database", "slab": {"atoms": 42, "thickness_A": 18.0, "surface_cell": {"a": 6.02, "b": 9.52, "gamma": 90.0}}}, "ground_state": {"method": "r²SCAN", "program": "dft", "energy_above_hull_meV_per_atom": 5, "magnetic_order": "antiferromagnetic"}, "notes_on_the_results": {"notes": ["As cut, the slab has an electric field inside, from a polar cut or from charge that passes between its sides, and it wasn't relaxed. Another termination of this face needn't have one. Such a field tilts a slab's levels, and makes its energy depend on its thickness. So its figures are unreliable, and none is given as a value.", "The remaining notes are on the crystal's structure and ground state.", "Without a U, the gap in r²SCAN of a compound with moments on an open d shell can be several times too narrow."], "on_the_method": {"known_error": "None applies, since it gives no value."}}, "run_times": {"this_property": ["The learned potential PET-OMat, first guess at the structure, which DFT may not use (14 atoms): 9 s on 4 vCPUs (AMD EPYC).", "The learned potential PET-OMat, screening and relaxations of candidate slabs, 5 runs (at most 96 atoms): from 41 s (1 face) to 3.0 min (12 faces) on 16 vCPUs (AMD EPYC), summing to 7.0 min.", "r²SCAN single point, 18 runs (spin-polarised): from 45 s (14 atoms, 136 k-points) to 19 min (70 atoms, 27 k-points, cell with vacuum) on 16 vCPUs (Intel Xeon), summing to 87 min.", "r²SCAN single point, 4 runs (spin-polarised): from 27 s (14 atoms, 48 k-points) to 73 s (28 atoms, 4 k-points, cell with vacuum) on 4 vCPUs (Intel Xeon), summing to 2.9 min.", "r²SCAN single point, 2 runs (112 atoms, spin-polarised, cell with vacuum): 15 min (21 k-points) and 24 min (27 k-points) on 32 vCPUs (Intel Xeon).", "r²SCAN relaxation in a fixed cell, 5 runs (spin-polarised, cell with vacuum): from 60 s (28 atoms, 6 k-points, 5 steps) to 14 min (70 atoms, 12 k-points, 5 steps) on 16 vCPUs (Intel Xeon), summing to 28 min.", "r²SCAN relaxation in a fixed cell, 2 runs (112 atoms, spin-polarised, cell with vacuum): 12 min (9 k-points, 8 steps) and 17 min (12 k-points, 6 steps) on 32 vCPUs (Intel Xeon).", "r²SCAN single point with band energies, 2 runs (spin-polarised, cell with vacuum): 3.9 min (42 atoms, 12 k-points, bands at 17 k-points) and 14 min (112 atoms, 8 k-points, bands at 9 k-points) on 16 vCPUs (Intel Xeon).", "r²SCAN single point with band energies (14 atoms, 32 k-points, bands at 1 k-point, spin-polarised): 20 s on 4 vCPUs (Intel Xeon).", "r²SCAN single point with band energies (112 atoms, 27 k-points, bands at 11 k-points, spin-polarised, cell with vacuum): 29 min on 32 vCPUs (Intel Xeon).", "HSE06 single point with band energies (14 atoms, 32 k-points, bands at 3 k-points, spin-polarised): 45 s on 16 vCPUs (AMD EPYC).", "HSE06 single point, 3 runs (spin-polarised, cell with vacuum): from 2.1 min (28 atoms, 4 k-points) to 27 min (70 atoms, 4 k-points) on 16 vCPUs (Intel Xeon), summing to 37 min.", "Together these used 100 vCPU-hours.", "These runs were for 5 cuts of its faces together."]}}